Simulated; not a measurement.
{"series": "Responses to fields and strains: HfO2 with 2 Y on cation sites, 1 anion vacancy and n uncompensated anion vacancies, in a cell of 32 formula units, stress-free", "what_changes": "the number n", "about": "These values are gathered from the members' own records, and the series may have further members that aren't given here. A pair of members is compared in the methods that have both. The methods disagree on it if two put it in opposite orders, each by more than any stated margin, and it's otherwise too close to tell if one is within that margin. Signs are counted likewise. A percentage is null where the mean size is within the margin. Agreement between methods doesn't show that they're right.", "quantities": [{"quantity": "the polar phase's mean static permittivity", "methods_and_checks": ["DFT, for one domain at 0 K, from structures that the learned potential PET-MAD proposed. Each functional has its own relaxations. Against measurements, the static permittivity of stress-free cells in r²SCAN+rVV10 had errors of −31 to +145% (8 values) in HfO2 and its alloys and −11 to +27% (6 values) in ZrO2 and its alloys."], "members": [{"member": "n = 0 (Hf30Y2O63)", "r²SCAN+rVV10": 21.0, "r²SCAN": 21.7, "PBEsol": 22.3, "LDA": 21.2, "HSE06": 20.9}, {"member": "n = 1 (Hf30Y2O62)", "r²SCAN+rVV10": 21.1, "r²SCAN": 21.8, "PBEsol": 22.5, "LDA": 21.4, "HSE06": 21.0}, {"member": "n = 2 (Hf30Y2O61)", "note": "Its own record lists a doubt. In the polar phase the DFT code warned of no_initial_moments.", "r²SCAN+rVV10": 21.0, "r²SCAN": 21.6, "PBEsol": 22.4, "LDA": 21.3, "HSE06": 20.8}], "agreement": {"margin": 0.2, "all methods": {"on_each_member's_sign": {"agree": 3, "disagree": 0}, "on_each_pair's_order": {"agree": 0, "disagree": 0, "too_close_to_tell": 3}}, "r²SCAN against r²SCAN+rVV10": {"on_each_member's_sign": {"agree": 3, "disagree": 0}, "on_each_pair's_order": {"agree": 0, "disagree": 0, "too_close_to_tell": 3}, "mean_difference": 0.667, "mean_absolute_difference_as_percent_of_the_mean_size": 3.2, "mean_absolute_difference_in_changes_between_members_as_percent_of_their_mean_size": null}, "PBEsol against r²SCAN+rVV10": {"on_each_member's_sign": {"agree": 3, "disagree": 0}, "on_each_pair's_order": {"agree": 0, "disagree": 0, "too_close_to_tell": 3}, "mean_difference": 1.37, "mean_absolute_difference_as_percent_of_the_mean_size": 6.5, "mean_absolute_difference_in_changes_between_members_as_percent_of_their_mean_size": null}, "LDA against r²SCAN+rVV10": {"on_each_member's_sign": {"agree": 3, "disagree": 0}, "on_each_pair's_order": {"agree": 0, "disagree": 0, "too_close_to_tell": 3}, "mean_difference": 0.267, "mean_absolute_difference_as_percent_of_the_mean_size": 1.3, "mean_absolute_difference_in_changes_between_members_as_percent_of_their_mean_size": null}, "HSE06 against r²SCAN+rVV10": {"on_each_member's_sign": {"agree": 3, "disagree": 0}, "on_each_pair's_order": {"agree": 0, "disagree": 0, "too_close_to_tell": 3}, "mean_difference": -0.133, "mean_absolute_difference_as_percent_of_the_mean_size": 0.6, "mean_absolute_difference_in_changes_between_members_as_percent_of_their_mean_size": null}}}, {"quantity": "the polar phase's e33, in C/m²", "methods_and_checks": ["DFT, for one domain at 0 K, from structures that the learned potential PET-MAD proposed. Each functional has its own relaxations. Signs are for an axis along the polarisation, as counted from the fluorite structure. This quantity wasn't checked against measurements in HfO2 or ZrO2."], "members": [{"member": "n = 0 (Hf30Y2O63)", "r²SCAN+rVV10": -1.34, "r²SCAN": -1.21, "PBEsol": -1.26, "LDA": -1.4, "HSE06": -1.2}, {"member": "n = 1 (Hf30Y2O62)", "r²SCAN+rVV10": -1.42, "r²SCAN": -1.27, "PBEsol": -1.34, "LDA": -1.5, "HSE06": -1.24}, {"member": "n = 2 (Hf30Y2O61)", "note": "Its own record lists a doubt. In the polar phase the DFT code warned of no_initial_moments.", "r²SCAN+rVV10": -1.48, "r²SCAN": -1.33, "PBEsol": -1.41, "LDA": -1.57, "HSE06": -1.31}], "agreement": {"margin": 0.015, "all methods": {"on_each_member's_sign": {"agree": 3, "disagree": 0}, "on_each_pair's_order": {"agree": 3, "disagree": 0}}, "r²SCAN against r²SCAN+rVV10": {"on_each_member's_sign": {"agree": 3, "disagree": 0}, "on_each_pair's_order": {"agree": 3, "disagree": 0}, "mean_difference": 0.143, "mean_absolute_difference_as_percent_of_the_mean_size": 10.1, "mean_absolute_difference_in_changes_between_members_as_percent_of_their_mean_size": 14.3}, "PBEsol against r²SCAN+rVV10": {"on_each_member's_sign": {"agree": 3, "disagree": 0}, "on_each_pair's_order": {"agree": 3, "disagree": 0}, "mean_difference": 0.0767, "mean_absolute_difference_as_percent_of_the_mean_size": 5.4, "mean_absolute_difference_in_changes_between_members_as_percent_of_their_mean_size": 7.1}, "LDA against r²SCAN+rVV10": {"on_each_member's_sign": {"agree": 3, "disagree": 0}, "on_each_pair's_order": {"agree": 3, "disagree": 0}, "mean_difference": -0.0767, "mean_absolute_difference_as_percent_of_the_mean_size": 5.4, "mean_absolute_difference_in_changes_between_members_as_percent_of_their_mean_size": 21.4}, "HSE06 against r²SCAN+rVV10": {"on_each_member's_sign": {"agree": 3, "disagree": 0}, "on_each_pair's_order": {"agree": 3, "disagree": 0}, "mean_difference": 0.163, "mean_absolute_difference_as_percent_of_the_mean_size": 11.6, "mean_absolute_difference_in_changes_between_members_as_percent_of_their_mean_size": 28.6}}}, {"quantity": "the polar phase's d33 with its plane clamped, in pm/V", "methods_and_checks": ["DFT, for one domain at 0 K, from structures that the learned potential PET-MAD proposed. Each functional has its own relaxations. Signs are for an axis along the polarisation, as counted from the fluorite structure. This quantity wasn't checked against measurements in HfO2 or ZrO2."], "members": [{"member": "n = 0 (Hf30Y2O63)", "r²SCAN+rVV10": -3.44, "r²SCAN": -3.09, "PBEsol": -3.36, "LDA": -3.6, "HSE06": -3.0}, {"member": "n = 1 (Hf30Y2O62)", "r²SCAN+rVV10": -3.74, "r²SCAN": -3.33, "PBEsol": -3.69, "LDA": -3.99, "HSE06": -3.16}, {"member": "n = 2 (Hf30Y2O61)", "note": "Its own record lists a doubt. In the polar phase the DFT code warned of no_initial_moments.", "r²SCAN+rVV10": -4.1, "r²SCAN": -3.64, "PBEsol": -4.06, "LDA": -4.4, "HSE06": -3.5}], "agreement": {"margin": 0.05, "all methods": {"on_each_member's_sign": {"agree": 3, "disagree": 0}, "on_each_pair's_order": {"agree": 3, "disagree": 0}}, "r²SCAN against r²SCAN+rVV10": {"on_each_member's_sign": {"agree": 3, "disagree": 0}, "on_each_pair's_order": {"agree": 3, "disagree": 0}, "mean_difference": 0.407, "mean_absolute_difference_as_percent_of_the_mean_size": 10.8, "mean_absolute_difference_in_changes_between_members_as_percent_of_their_mean_size": 16.7}, "PBEsol against r²SCAN+rVV10": {"on_each_member's_sign": {"agree": 3, "disagree": 0}, "on_each_pair's_order": {"agree": 3, "disagree": 0}, "mean_difference": 0.0567, "mean_absolute_difference_as_percent_of_the_mean_size": 1.5, "mean_absolute_difference_in_changes_between_members_as_percent_of_their_mean_size": 6.1}, "LDA against r²SCAN+rVV10": {"on_each_member's_sign": {"agree": 3, "disagree": 0}, "on_each_pair's_order": {"agree": 3, "disagree": 0}, "mean_difference": -0.237, "mean_absolute_difference_as_percent_of_the_mean_size": 6.3, "mean_absolute_difference_in_changes_between_members_as_percent_of_their_mean_size": 21.2}, "HSE06 against r²SCAN+rVV10": {"on_each_member's_sign": {"agree": 3, "disagree": 0}, "on_each_pair's_order": {"agree": 3, "disagree": 0}, "mean_difference": 0.54, "mean_absolute_difference_as_percent_of_the_mean_size": 14.4, "mean_absolute_difference_in_changes_between_members_as_percent_of_their_mean_size": 24.2}}}, {"quantity": "the tetragonal phase's mean static permittivity", "methods_and_checks": ["DFT, for one domain at 0 K, from structures that the learned potential PET-MAD proposed. Each functional has its own relaxations. Against measurements, the static permittivity of stress-free cells in r²SCAN+rVV10 had errors of −31 to +145% (8 values) in HfO2 and its alloys and −11 to +27% (6 values) in ZrO2 and its alloys."], "members": [{"member": "n = 0 (Hf30Y2O63)", "note": "In r²SCAN and HSE06 the tetragonal cell has distorted with the cell's own period, and only 42 to 53% of the Hf and Zr that could have eight bonds keep them. That can halve its permittivity. The other methods are in a less distorted form. The tetragonal phase's ions don't respond linearly to fields of ±1 MV/cm in r²SCAN+rVV10, so its linear values may hold only for much smaller ones.", "r²SCAN+rVV10": 58.6, "r²SCAN": 31.0, "PBEsol": 59.4, "LDA": 42.0, "HSE06": 36.7}, {"member": "n = 1 (Hf30Y2O62)", "note": "In r²SCAN+rVV10, r²SCAN, PBEsol and HSE06 the tetragonal cell has distorted with the cell's own period, and only 36 to 44% of the Hf and Zr that could have eight bonds keep them. That can halve its permittivity. The other methods are in a less distorted form. The tetragonal phase's atoms moved further after its cell was relaxed, which leaves a stress of 1.4 GPa in r²SCAN+rVV10, 0.5 GPa in PBEsol and 0.3 GPa in LDA.", "r²SCAN+rVV10": 32.9, "r²SCAN": 30.6, "PBEsol": 34.3, "LDA": 42.3, "HSE06": 31.5}, {"member": "n = 2 (Hf30Y2O61)", "note": "In r²SCAN and HSE06 the tetragonal cell has distorted with the cell's own period, and only 64 to 69% of the Hf and Zr that could have eight bonds keep them. That can halve its permittivity. The other methods are in a less distorted form. In r²SCAN+rVV10 the tetragonal cell would deform if it were wholly free, so its permittivity is only that of a held cell. The other methods weren't tested for that.", "PBEsol": 45.3, "LDA": 37.8, "HSE06": 44.2}]}, {"quantity": "the monoclinic phase's mean static permittivity", "methods_and_checks": ["DFT, for one domain at 0 K, from structures that the learned potential PET-MAD proposed. Each functional has its own relaxations. Against measurements, the static permittivity of stress-free cells in r²SCAN+rVV10 had errors of −31 to +145% (8 values) in HfO2 and its alloys and −11 to +27% (6 values) in ZrO2 and its alloys."], "members": [{"member": "n = 0 (Hf30Y2O63)", "r²SCAN+rVV10": 17.1, "r²SCAN": 17.5, "PBEsol": 18.1, "LDA": 17.3, "HSE06": 16.9}, {"member": "n = 1 (Hf30Y2O62)", "r²SCAN+rVV10": 17.4, "r²SCAN": 17.7, "PBEsol": 18.4, "LDA": 17.7, "HSE06": 17.0}, {"member": "n = 2 (Hf30Y2O61)", "r²SCAN+rVV10": 17.6, "r²SCAN": 17.9, "PBEsol": 18.6, "LDA": 17.9, "HSE06": 17.1}], "agreement": {"margin": 0.2, "all methods": {"on_each_member's_sign": {"agree": 3, "disagree": 0}, "on_each_pair's_order": {"agree": 0, "disagree": 0, "too_close_to_tell": 3}}, "r²SCAN against r²SCAN+rVV10": {"on_each_member's_sign": {"agree": 3, "disagree": 0}, "on_each_pair's_order": {"agree": 1, "disagree": 0, "too_close_to_tell": 2}, "mean_difference": 0.333, "mean_absolute_difference_as_percent_of_the_mean_size": 1.9, "mean_absolute_difference_in_changes_between_members_as_percent_of_their_mean_size": 20.0}, "PBEsol against r²SCAN+rVV10": {"on_each_member's_sign": {"agree": 3, "disagree": 0}, "on_each_pair's_order": {"agree": 2, "disagree": 0, "too_close_to_tell": 1}, "mean_difference": 1.0, "mean_absolute_difference_as_percent_of_the_mean_size": 5.8, "mean_absolute_difference_in_changes_between_members_as_percent_of_their_mean_size": 0.0}, "LDA against r²SCAN+rVV10": {"on_each_member's_sign": {"agree": 3, "disagree": 0}, "on_each_pair's_order": {"agree": 2, "disagree": 0, "too_close_to_tell": 1}, "mean_difference": 0.267, "mean_absolute_difference_as_percent_of_the_mean_size": 1.5, "mean_absolute_difference_in_changes_between_members_as_percent_of_their_mean_size": 20.0}, "HSE06 against r²SCAN+rVV10": {"on_each_member's_sign": {"agree": 3, "disagree": 0}, "on_each_pair's_order": {"agree": 0, "disagree": 0, "too_close_to_tell": 3}, "mean_difference": -0.367, "mean_absolute_difference_as_percent_of_the_mean_size": 2.1, "mean_absolute_difference_in_changes_between_members_as_percent_of_their_mean_size": 60.0}}}]}